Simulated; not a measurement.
{"formula": "ScInO3", "space_group": "Pnma", "property": "band gap under pressure", "method": {"name": "r²SCAN, from cells of slightly less and more volume with the shape and atoms relaxed, at 0 K", "program": "dft", "known_error": "In our tests of r²SCAN on nine mostly stiff crystals without moments, the gap's dE/d ln V was on average 1.0 eV from the measured one and its dE/dP 7 meV per GPa, though a soft crystal's error per GPa can be many times that."}, "notes": ["The remaining notes are on the crystal's structure and ground state.", "The gap in r²SCAN is typically 20 to 30% too narrow, by our tests."], "caution": "Some of these results are doubtful; see the notes after them.", "structure": {"cell": {"a": 5.539, "b": 8.197, "c": 5.263}, "sites": [["Sc", "4c", 0.0527, 0.25, 0.4791], ["In", "4a", 0, 0, 0], ["O", "4c", 0.4036, 0.25, 0.6642], ["O", "8d", 0.1839, 0.5872, 0.6797]], "relaxed_in": "r²SCAN", "starting_structure": "a guess, made by putting other elements into a known structure and scaling its cell"}, "values": {"gap_slope_with_pressure_meV_per_GPa": 42.9, "gap_slope_with_log_volume_eV": -6.82, "least_direct_gap_slope_with_log_volume_eV": -6.82, "hydrostatic_bulk_modulus_GPa": 159}, "ground_state": {"method": "r²SCAN", "program": "dft", "energy_above_hull_meV_per_atom": 141, "band_gap_eV": 3.58, "magnetic_order": "none"}, "notes_on_the_results": {"notes": ["With 2% less and more volume (steps of 0.02 in ln V), and the shape and atoms relaxed, the pressure changes by +3.33 and −3.04 GPa, which is a bulk modulus of 159 GPa. Each 1% of volume changes a by 0.13%, b by 0.68% and c by 0.19%.", "The r²SCAN gap changes by +136 meV when squeezed and by −137 meV when stretched, so dE/d ln V is −6.82 eV and dE/dP is 42.9 meV per GPa.", "The gap stays direct, so the least direct gap has nearly the same slope.", "Its elastic constants didn't settle whether the structure is mechanically stable, and these results are for it with its symmetry kept.", "The remaining notes are on the crystal's structure and ground state.", "Another structure of this formula, one from OQMD in space group R-3, lies 103 meV per atom below the crystal."]}, "run_times": {"this_property": ["r²SCAN relaxation in a fixed cell, 6 runs (20 atoms, 150 k-points): from 13 s (1 step) to 20 s (5 steps) on 16 vCPUs (AMD EPYC), summing to 1.7 min.", "r²SCAN single point with band energies (20 atoms, 36 k-points, bands at 54 k-points): 9 s on 16 vCPUs (AMD EPYC).", "r²SCAN single point with band energies, 2 runs (20 atoms, 36 k-points, bands at 40 k-points): 15 to 17 s each on 4 vCPUs (AMD EPYC).", "Together these used 31 vCPU-minutes."]}}